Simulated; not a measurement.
{"formula": "C10H22Cl6Ga2Se2", "space_group": "P-1", "property": "spin–orbit splittings at the band edges", "method": {"name": "r²SCAN with spin–orbit coupling", "program": "dft", "known_error": "In our tests on 11 semiconductors with no atom heavier than tellurium, r²SCAN's split-off energies were typically 5% under the measured ones (in Carrier and Wei, arXiv:cond-mat/0403409), while its gaps are usually too narrow, and its spin splittings have had only one test against measurement (Sakano et al., arXiv:1205.3005)."}, "notes": ["The bands, and so the gap, were made self-consistent with spin–orbit coupling, with no atom moved.", "The crystal has an inversion, which with time reversal keeps every level twofold, so no band's spins are split.", "Coordinates of k are in the reciprocal axes of the conventional cell.", "The remaining notes are on the crystal's structure and ground state.", "In a crystal of molecules, the gap in r²SCAN+rVV10 was typically 35 to 45% narrower than by G₀W₀ in our tests."], "values": {"r²SCAN_gap_without_the_coupling_eV": 4.76, "r²SCAN_gap_with_the_coupling_eV": 4.75, "valence_top_at": "near k = (0.06, 0.02, 0.04)", "conduction_bottom_at": "near k = (−0.15, 0.02, 0.12)", "valence_spin_splitting_meV": 0, "valence_spin_splitting_coefficient_α_eV_Å": 0, "conduction_spin_splitting_meV": 0, "conduction_spin_splitting_coefficient_α_eV_Å": 0}, "structure": {"cell": {"a": 6.145, "b": 7.131, "c": 12.81, "alpha": 86, "beta": 85.42, "gamma": 66.68}, "sites": [["Ga", "2i", 0.2478, 0.4724, 0.1949], ["C", "2i", 0.3087, 0.951, 0.35], ["C", "2i", 0.3065, 0.7907, 0.5315], ["C", "2i", 0.4574, 0.8005, 0.4329], ["C", "2i", 0.4603, 0.9687, 0.2535], ["C", "2i", 0.4875, 0.0961, 0.0257], ["H", "2i", 0.173, 0.8998, 0.3281], ["H", "2i", 0.1738, 0.732, 0.5154], ["H", "2i", 0.212, 0.9423, 0.5633], ["H", "2i", 0.2147, 0.1012, 0.3833], ["H", "2i", 0.3489, 0.9136, 0.9426], ["H", "2i", 0.4156, 0.6906, 0.5921], ["H", "2i", 0.3997, 0.1549, 0.5481], ["H", "2i", 0.4145, 0.9635, 0.7319], ["H", "2i", 0.4183, 0.2325, 0.9743], ["H", "2i", 0.4443, 0.1776, 0.783], ["H", "2i", 0.4556, 0.3509, 0.5996], ["Se", "2i", 0.2501, 0.1439, 0.1452], ["Cl", "2i", 0.0569, 0.7115, 0.0821], ["Cl", "2i", 0.0802, 0.5254, 0.3507], ["Cl", "2i", 0.381, 0.5687, 0.814]], "relaxed_in": "r²SCAN+rVV10", "starting_structure": "a measured one from the Crystallography Open Database"}, "ground_state": {"method": "r²SCAN+rVV10", "program": "dft", "energy_above_hull_meV_per_atom": 22, "magnetic_order": "none"}, "notes_on_the_results": {"notes": ["Without the coupling, neither edge is a threefold level that lies clear of the other bands, so no split-off energy is given."]}, "run_times": {"this_property": ["r²SCAN single point, 2 runs (42 atoms): 9 s (24 k-points) and 35 s (90 k-points) on 16 vCPUs (Intel Xeon).", "r²SCAN single point with band energies, 2 runs (42 atoms, 24 k-points): 6 s (bands at 23 k-points) and 37 s (bands at 113 k-points) on 16 vCPUs.", "r²SCAN+SOC single point with band energies (42 atoms, 24 k-points, with a search for the band edges over many further k-points): 29 s on 16 vCPUs (Intel Xeon).", "Together these used 31 vCPU-minutes."]}}